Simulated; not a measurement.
{"formula": "AgGeSbO5", "space_group": "C2/c", "property": "band gap", "method": {"name": "HSE06, without phonons or spin–orbit coupling, but for the values that name the coupling", "program": "dft", "known_error": "In our tests on 80 compounds of Cu or Ag, HSE06 missed the measured gap by 0.35 eV on average, and was usually too narrow."}, "notes": ["The change that spin–orbit coupling makes to the gap is from HSE06 made self-consistent with it.", "Coordinates of k are in the reciprocal axes of the conventional cell."], "values": {"band_gap_eV": 2.11, "gap_type": "indirect", "valence_top_at": "zone-boundary point k = (0, 1, 0)", "conduction_bottom_at": "Γ", "least_direct_gap_eV": 2.18, "least_direct_gap_at": "Γ", "band_gap_with_spin_orbit_eV": 2.05, "least_direct_gap_with_spin_orbit_eV": 2.12}, "structure": {"cell": {"a": 6.84, "b": 8.999, "c": 7.301, "beta": 115.1}, "sites": [["Ag", "4e", 0, 0.3361, 0.25], ["Ge", "4e", 0, 0.6876, 0.25], ["Sb", "4a", 0, 0, 0], ["O", "4e", 0, 0.0754, 0.25], ["O", "8f", 0.1061, 0.2003, 0.6164], ["O", "8f", 0.1964, 0.4319, 0.9195]], "relaxed_in": "r²SCAN", "starting_structure": "a calculated one from the Alexandria database"}, "ground_state": {"method": "r²SCAN", "program": "dft", "energy_above_hull_meV_per_atom": 17, "band_gap_eV": 0.89, "band_gap_with_spin_orbit_eV": 0.84, "magnetic_order": "none"}, "run_times": {"this_property": ["HSE06 single point with band energies, 2 runs (16 atoms): 19 s (3×3×3 k-mesh, bands at 1 k-point) and 45 s (84 k-points, bands at 5 k-points) on 16 vCPUs (AMD EPYC).", "HSE06+SOC single point with band energies (16 atoms, 3×3×3 k-mesh, bands at 1 k-point): 2.4 min on 16 vCPUs (AMD EPYC).", "Together these used 55 vCPU-minutes."]}}